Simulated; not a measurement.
{"formula": "Cu2IBr4", "space_group": "P1", "property": "magnetic ordering temperature, exchange couplings and magnons", "method": {"name": "r²SCAN linear response, with a classical Monte Carlo", "program": "The DFT code and UppASD 6.0.2"}, "notes": ["These values belong to the calculated collinear order, which may well not be the real one, and another order would have others.", "The spins are turned slightly, with all the electrons free to relax, and the energy is mapped on E = −Σ J e·e over pairs of unit vectors, so a positive J favours parallel spins.", "The Curie–Weiss temperature is much rougher than an ordering temperature, and can have the wrong sign where couplings compete.", "A coupling's neighbours are the number of such pairs that an atom of its first site has, on average.", "An element's sites are numbered as they come in the structure.", "The values leave out spin–orbit coupling.", "The remaining notes are on the crystal's structure and ground state.", "Without a U, r²SCAN+rVV10 can turn an insulating oxide or halide with moments into a metal.", "r²SCAN+rVV10 can give a metal moments that are too large, or that the real one lacks, and can choose the wrong order."], "caution": "Some of these results are doubtful; see the notes after them.", "values": {"curie_temperature_K": 30, "mean_field_temperature_K": 40, "curie_weiss_temperature_K": 40, "model_keeps_the_order": true, "magnon_bandwidth_meV": 38, "spin_wave_stiffness_meV_Å2": 160, "exchange_stiffness_pJ_per_m": 0.32, "mean_spins_with_what_they_induce_μB": {"Cu3": 0.98, "Cu4": 1.02}, "chief_couplings": [{"pair": "Cu3–Cu4", "distance_Å": 4.88, "neighbours": 1, "J_meV": 1.83}, {"pair": "Cu3–Cu4", "distance_Å": 5.75, "neighbours": 1, "J_meV": -0.61}, {"pair": "Cu3–Cu4", "distance_Å": 5.95, "neighbours": 1, "J_meV": 1.73}, {"pair": "Cu3–Cu4", "distance_Å": 7.26, "neighbours": 1, "J_meV": 1.12}, {"pair": "Cu3–Cu3", "distance_Å": 6.89, "neighbours": 2, "J_meV": 2.61}, {"pair": "Cu4–Cu4", "distance_Å": 7.05, "neighbours": 2, "J_meV": 1.51}]}, "structure": {"cell": {"a": 6.886, "b": 7.047, "c": 9.027, "alpha": 107.96, "beta": 84.71, "gamma": 103.5}, "sites": [["Cu", "1a", 0, 0, 0], ["Cu", "1a", 0.0223, 0.4897, 0.6003], ["Cu", "1a", 0.4145, 0.8955, 0.8899], ["Cu", "1a", 0.8712, 0.897, 0.4429], ["I", "1a", 0.3598, 0.3621, 0.5033], ["I", "1a", 0.4304, 0.5321, 0.1249], ["Br", "1a", -0.0634, 0.5688, 0.3825], ["Br", "1a", 0.1229, 0.046, 0.2713], ["Br", "1a", 0.0828, 0.6707, 0.876], ["Br", "1a", 0.2766, 0.175, 0.8689], ["Br", "1a", 0.5929, 0.653, 0.7232], ["Br", "1a", 0.5263, 0.8435, 0.3688], ["Br", "1a", 0.691, 0.0925, 0.0506], ["Br", "1a", 0.8145, 0.1834, 0.6473]], "relaxed_in": "r²SCAN+rVV10", "starting_structure": "a calculated one from the Alexandria database"}, "ground_state": {"method": "r²SCAN+rVV10", "program": "dft", "energy_above_hull_meV_per_atom": 115, "magnetic_order": "ferromagnetic", "kind_of_order_is_decided_in_this_method": false}, "notes_on_the_results": {"notes": ["An oxide or a halide without a gap is often a false metal, whose couplings can be far from the real crystal's.", "In this calculation it is a metal. The moments on Cu1 (0.21 μB), Cu2 (0.25 μB), Br3 (0.11 μB), Br4 (0.11 μB), Br7 (0.11 μB) and Br8 (0.11 μB) count as induced, and not as spins. Induced moments are by Hirshfeld's partitioning.", "All of one atom's couplings add up to: Cu3 +10.4, Cu4 +10.2 meV. The model fades them out between 12 and 24 Å, and each sum is of the faded ones, though the chief couplings are given whole. Couplings that aren't listed change these sums markedly.", "In the model this order is stable against every small turn, so no spiral, canting or other order lies lower.", "Moments this small change their size as they turn, which the model leaves out, so the temperatures may be wrong by a factor of two or more.", "The magnons are from linear spin-wave theory without anisotropy. Their stiffness is the geometric mean of three principal values that run from 98 to 230 meV Å². The higher magnons would be broadened by the electrons' spin flips. The model holds these small moments at a fixed size, so its magnons may be far off.", "The response is on a k-mesh of 245 points, with a smearing of 0.1 eV. The DFT code warned that this smearing is too wide for a gap on that mesh, so the couplings may be far from those at 0 K.", "A metal's distant couplings converge slowly. In our test on 142 metals of up to 16 atoms, by the force theorem, a k-mesh 1.5 times as fine, with the couplings faded out by 36 Å, changed the mean-field temperature by a median 1%. It changed those stiffnesses and magnon speeds that we would give as values by a median 3%, and one in ten by over 14%, and it reversed the order's stability against small turns in 9 of the metals.", "The remaining notes are on the crystal's structure and ground state.", "The crystal's relaxation moved far from the starting structure.", "The magnetic order is undecided, since the lowest states are too close to rank with confidence."]}, "run_times": {"this_property": ["r²SCAN single point (14 atoms, 48 k-points, spin-polarised, light settings): 9 s on 16 vCPUs (AMD EPYC).", "r²SCAN single point with exchange couplings (14 atoms, 245 k-points, spin-polarised): 7.6 min on 16 vCPUs (Intel Xeon).", "UppASD, classical Heisenberg Monte Carlo temperature scan with the model's ground state and spin waves (2 spins and 292 couplings per cell, supercells of some thousands of spins): 1.9 min on 2 vCPUs (Intel Xeon).", "Together these used 2.1 vCPU-hours."]}}